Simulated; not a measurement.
{"material": "amorphous SiO₂/largely crystalline HfO₂ with an oxide layer of 50% Pb and 50% Sr", "family": "dipole layers between amorphous silica and largely crystalline hafnia", "design": {"dopant": "Sr", "codopant": "Pb", "share": 50}, "added_cations_1e14_per_cm2": {"Pb": 3.63, "Sr": 3.63}, "method": "Learned potentials made this structure. NEP89 quenched the two films, and PET-MAD relaxed them, and then, with every mass set to 25 u, melted the middle of the stack at 5000 K, held it at 3200 K for 4.5 ps, cooled it to 1400 K in 9 ps and then to 100 K, and relaxed it. r²SCAN at 500 eV (PAW, Γ point, dipole correction) then relaxed it for up to 12 steps, towards 0.12 eV/Å. Atoms tagged 0 stayed where the potentials put them, and those tagged 2 moved as one body. The undoped stacks' and crystalline oxides' values were calculated beforehand in the DFT code, with the same PAW files. A threshold shift is the vacuum step of a blank, which is the same stack with a layer of HfO₂, less this stack's.", "check_against_measurements": "This method missed its check: for six elements, differences between mean shifts were 0.32 V off, where 0.25 was allowed and predicting no change gives 0.44. That supports a large change's direction, and not its size. The other quantities are unchecked. No measured shift was compared for Pb. Measured with Sr alone, in other stacks: the most negative of five caps of unknown dose (Kirsch et al., Applied Physics Letters, 2008), whose shifts were 0.25 to 0.6 V in size (Sivasubramani et al., VLSI Symposium 2007).", "limits": "There is no silicon channel, gate metal or fixed charge, and the layer was put at the interface by hand. The potentials have no explicit long-range electrostatics. PET-MAD's energies favour large dipoles more than r²SCAN's do, so it probably exaggerates differences between layers. The slab's free faces can set its gap. The melt's height is fixed by an assumed volume for each oxide, which the added thickness mostly repeats.", "note": "This is one small glass. Its step scatters from glass to glass by 0.6 to 1.2 V, depending on the layer, so only the mean of many is a prediction. A state's shares are as the DFT code divides it among the atoms, and another division would give other shares.", "zero_of_the_shifts": "The blank only adds HfO₂ to HfO₂, which should shift nothing, yet its vacuum step lies 0.26 ± 0.05 V from that of the stack with no layer, for an unknown cause. So the zero of these shifts is unsure by about that much, and those from the blank were mostly more negative than the measured ones.", "threshold_shift_of_all_cells_V": {"mean": -1.064, "standard_error": 0.081, "cells": 126, "mean_from_the_stack_with_no_layer": -0.791}, "r2SCAN": {"vacuum_step_hafnia_less_silica_eV": -0.192, "slab_gap_eV": 2.654, "highest_filled_state_shares": {"O": 0.96, "Si": 0.0, "Hf": 0.04, "Sr": 0.0, "Pb": 0.0}, "lowest_empty_state_shares": {"O": 0.4, "Si": 0.01, "Hf": 0.05, "Sr": 0.02, "Pb": 0.52}, "threshold_shift_V": -1.353, "largest_force_left_eV_per_angstrom": 0.062, "dopants": {"Pb": {"effective_coordination_number": 3.81, "oxygen_bond_angstrom": 2.394, "share_of_its_oxygens_on_Si": 0.64, "share_of_its_oxygens_on_Hf": 0.57}, "Sr": {"effective_coordination_number": 5.69, "oxygen_bond_angstrom": 2.521, "share_of_its_oxygens_on_Si": 0.65, "share_of_its_oxygens_on_Hf": 0.52}}, "Si_O_Si_bridges": 39, "oxygens_on_one_Si": 18, "O_O_bonds": 0}, "structure_from_the_learned_potentials": {"cell_angstrom": [10.5, 10.5, 30.0], "elements": "O Si Si Si O O O Si O O O O O O O Si O O Si Si O O Si O O Si O O Si O Si O Si O Si O O O Si O O O O O Si Si O O O Si O O O O Si O O Si O O O O O Si O Si O Si Si Si O O O O O Hf O Hf O O Hf Hf Hf Hf Hf O O O Hf O O O O Hf O Hf O O O O O O O O O O O O O Hf O Hf Hf O Hf Hf O O O O Hf Hf O O O Hf O O Hf O Hf Hf Hf O O O Hf O O O O Hf O O O O O Sr O Pb Pb O Sr O Sr Pb Sr O O Pb", "tags": "1110101001101010110001001000111010000111111011110110101010000101001110101111211111112121212222212212122212221221222111112111222111222211221221211111111111111111", "positions_angstrom": [[8.306, 9.045, 13.361], [7.456, 8.948, 10.624], [1.192, 8.357, 11.97], [6.634, 8.382, 7.751], [5.687, 2.979, 10.853], [3.826, 2.789, 9.066], [9.463, 2.632, 10.147], [9.465, 2.589, 8.519], [0.504, 2.255, 8.055], [8.46, 7.682, 10.617], [1.218, 4.053, 10.57], [0.215, 10.23, 8.012], [6.516, 1.019, 19.938], [9.564, 5.928, 6.331], [6.206, 0.208, 13.72], [0.152, 10.073, 6.377], [0.513, 7.104, 11.171], [6.148, 5.594, 11.661], [8.408, 1.641, 6.082], [4.251, 2.934, 7.526], [5.741, 6.997, 7.753], [4.63, 5.698, 14.113], [5.97, 5.375, 7.674], [7.142, 5.053, 6.61], [6.266, 8.77, 11.743], [5.689, 0.572, 6.344], [8.088, 7.968, 7.208], [10.138, 7.206, 8.642], [10.123, 3.899, 10.973], [2.465, 5.269, 12.537], [5.614, 4.623, 10.531], [8.391, 1.663, 7.717], [4.277, 2.213, 10.503], [6.766, 9.087, 9.193], [2.854, 0.858, 6.39], [1.548, 0.157, 5.718], [4.211, 0.313, 5.674], [1.466, 0.762, 10.232], [9.752, 6.814, 10.168], [5.975, 8.049, 14.172], [3.957, 5.027, 10.435], [2.511, 0.301, 12.794], [3.268, 2.838, 11.639], [4.683, 4.481, 7.227], [9.188, 10.117, 12.463], [7.254, 10.453, 19.03], [1.645, 7.817, 13.413], [9.406, 5.277, 10.461], [3.076, 2.492, 6.465], [7.104, 2.073, 16.934], [0.079, 9.484, 12.029], [6.43, 4.784, 9.11], [8.288, 10.273, 11.085], [9.149, 4.119, 8.122], [6.659, 9.246, 13.309], [2.651, 0.53, 8.0], [2.464, 8.909, 11.062], [9.586, 7.378, 7.108], [9.504, 0.503, 5.684], [8.792, 3.213, 5.683], [6.974, 1.133, 5.493], [4.098, 0.616, 10.677], [6.045, 9.573, 6.838], [2.601, 0.086, 11.239], [5.433, 1.809, 7.381], [8.686, 4.574, 6.628], [5.778, 2.473, 16.132], [3.662, 5.007, 15.185], [2.661, 4.331, 11.292], [1.196, 0.878, 8.634], [9.458, 0.939, 13.286], [10.424, 8.464, 6.211], [8.529, 2.684, 20.718], [6.98, 6.32, 16.291], [2.872, 5.4, 19.796], [6.6, 7.157, 20.168], [10.16, 1.32, 22.692], [3.192, 3.504, 20.122], [6.894, 0.506, 17.484], [2.151, 3.814, 17.711], [2.08, 0.371, 17.955], [10.266, 2.782, 19.745], [3.175, 7.359, 19.551], [3.83, 2.839, 17.063], [6.66, 5.099, 24.08], [1.426, 2.617, 20.77], [4.912, 9.051, 24.444], [4.797, 2.562, 20.954], [4.912, 7.683, 22.974], [1.382, 7.433, 20.738], [3.156, 3.848, 22.494], [6.66, 6.566, 22.686], [10.164, 3.848, 22.497], [10.16, 5.097, 24.083], [3.158, 1.319, 22.689], [6.034, 5.238, 17.907], [4.907, 3.801, 24.445], [1.413, 9.047, 24.446], [10.465, 4.703, 19.288], [10.159, 6.567, 22.69], [3.302, 3.427, 15.074], [1.412, 3.8, 24.457], [1.409, 0.99, 24.507], [8.41, 0.994, 24.506], [10.37, 7.133, 18.401], [8.406, 6.245, 24.504], [6.667, 3.846, 22.497], [4.911, 0.992, 24.499], [4.774, 7.774, 20.857], [4.911, 2.432, 22.973], [6.668, 9.096, 22.491], [8.826, 6.969, 17.057], [1.409, 7.682, 22.971], [1.409, 6.244, 24.504], [8.411, 7.684, 22.972], [10.197, 6.528, 20.265], [2.939, 9.411, 18.998], [2.418, 7.122, 17.676], [8.51, 1.771, 16.11], [3.18, 1.754, 18.917], [10.16, 10.344, 24.077], [9.422, 0.123, 17.065], [7.384, 3.195, 18.124], [4.503, 4.938, 16.595], [3.162, 6.568, 22.689], [6.662, 10.347, 24.076], [10.162, 9.096, 22.49], [8.502, 7.412, 20.866], [6.589, 3.116, 20.182], [6.601, 8.997, 19.162], [1.409, 2.435, 22.98], [8.412, 2.436, 22.978], [3.159, 10.344, 24.076], [8.415, 3.802, 24.455], [10.153, 5.777, 16.143], [0.719, 9.836, 16.686], [3.159, 5.096, 24.081], [6.664, 1.318, 22.686], [0.269, 1.474, 18.249], [4.912, 6.244, 24.507], [8.414, 9.05, 24.447], [1.249, 5.56, 17.443], [3.159, 9.096, 22.489], [3.206, 0.94, 16.429], [2.247, 5.804, 15.481], [4.911, 3.59, 18.686], [9.823, 3.77, 12.551], [0.491, 5.598, 13.732], [7.804, 6.331, 18.614], [2.359, 8.379, 15.563], [6.824, 5.881, 13.901], [6.331, 5.12, 20.08], [4.408, 10.441, 20.658], [8.447, 8.87, 16.563], [4.16, 7.07, 12.109], [8.086, 2.466, 13.566], [4.118, 1.45, 13.981], [8.864, 10.427, 18.967], [5.123, 6.893, 18.506], [5.966, 8.542, 16.585]]}, "structure_after_r2SCAN": {"cell_angstrom": [10.5, 10.5, 30.0], "elements": "O Si Si Si O O O Si O O O O O O O Si O O Si Si O O Si O O Si O O Si O Si O Si O Si O O O Si O O O O O Si Si O O O Si O O O O Si O O Si O O O O O Si O Si O Si Si Si O O O O O Hf O Hf O O Hf Hf Hf Hf Hf O O O Hf O O O O Hf O Hf O O O O O O O O O O O O O Hf O Hf Hf O Hf Hf O O O O Hf Hf O O O Hf O O Hf O Hf Hf Hf O O O Hf O O O O Hf O O O O O Sr O Pb Pb O Sr O Sr Pb Sr O O Pb", "tags": "1110101001101010110001001000111010000111111011110110101010000101001110101111211111112121212222212212122212221221222111112111222111222211221221211111111111111111", "positions_angstrom": [[8.211, 9.442, 13.392], [7.476, 9.031, 10.621], [1.126, 8.432, 12.045], [6.634, 8.382, 7.751], [5.671, 3.036, 10.884], [3.826, 2.789, 9.066], [9.513, 2.712, 10.154], [9.465, 2.589, 8.519], [0.504, 2.255, 8.055], [8.457, 7.748, 10.654], [1.258, 4.203, 10.482], [0.215, 10.23, 8.012], [6.93, 1.682, 19.909], [9.564, 5.928, 6.331], [6.155, 0.683, 13.416], [0.152, 10.073, 6.377], [0.506, 7.215, 11.158], [6.184, 5.668, 11.636], [8.408, 1.641, 6.082], [4.251, 2.934, 7.526], [5.741, 6.997, 7.753], [4.828, 6.159, 13.998], [5.97, 5.375, 7.674], [7.142, 5.053, 6.61], [6.283, 8.93, 11.75], [5.689, 0.572, 6.344], [8.088, 7.968, 7.208], [10.138, 7.206, 8.642], [10.182, 4.014, 10.944], [2.55, 5.419, 12.47], [5.641, 4.678, 10.542], [8.391, 1.663, 7.717], [4.265, 2.278, 10.527], [6.766, 9.087, 9.193], [2.854, 0.858, 6.39], [1.548, 0.157, 5.718], [4.211, 0.313, 5.674], [1.445, 0.797, 10.236], [9.745, 6.883, 10.183], [5.892, 8.598, 14.265], [3.992, 5.091, 10.361], [2.456, 0.468, 12.859], [3.235, 2.955, 11.618], [4.683, 4.481, 7.227], [9.17, 10.353, 12.406], [7.714, 11.084, 19.074], [1.558, 7.893, 13.489], [9.393, 5.346, 10.43], [3.076, 2.492, 6.465], [7.595, 2.696, 16.918], [0.029, 9.576, 12.119], [6.43, 4.784, 9.11], [8.328, 10.366, 10.981], [9.149, 4.119, 8.122], [6.572, 9.666, 13.255], [2.651, 0.53, 8.0], [2.427, 9.013, 11.18], [9.586, 7.378, 7.108], [9.504, 0.503, 5.684], [8.792, 3.213, 5.683], [6.974, 1.133, 5.493], [4.056, 0.692, 10.747], [6.045, 9.573, 6.838], [2.555, 0.184, 11.313], [5.433, 1.809, 7.381], [8.686, 4.574, 6.628], [6.229, 2.975, 16.137], [4.008, 5.486, 15.184], [2.686, 4.462, 11.229], [1.196, 0.878, 8.634], [9.476, 1.252, 13.059], [10.424, 8.464, 6.211], [8.918, 3.377, 20.712], [7.437, 6.877, 16.209], [3.078, 6.085, 19.597], [7.011, 7.793, 20.159], [10.567, 2.09, 22.65], [3.564, 4.166, 19.93], [7.473, 1.132, 17.502], [2.68, 4.356, 17.782], [2.46, 0.961, 17.926], [10.661, 3.402, 19.751], [3.564, 8.058, 19.5], [4.327, 3.327, 17.015], [7.067, 5.869, 24.038], [1.857, 3.292, 20.719], [5.318, 9.821, 24.403], [5.164, 3.288, 20.9], [5.318, 8.453, 22.932], [1.802, 8.131, 20.725], [3.562, 4.618, 22.452], [7.066, 7.336, 22.644], [10.57, 4.618, 22.455], [10.566, 5.867, 24.041], [3.564, 2.089, 22.647], [6.452, 5.876, 17.85], [5.314, 4.571, 24.403], [1.819, 9.817, 24.404], [10.869, 5.309, 19.302], [10.566, 7.337, 22.648], [3.661, 3.898, 15.08], [1.819, 4.57, 24.415], [1.816, 1.76, 24.465], [8.816, 1.764, 24.464], [10.782, 7.745, 18.455], [8.813, 7.015, 24.462], [7.074, 4.616, 22.455], [5.318, 1.762, 24.457], [5.168, 8.438, 20.798], [5.317, 3.202, 22.931], [7.074, 9.866, 22.449], [9.293, 7.543, 17.072], [1.816, 8.452, 22.93], [1.815, 7.014, 24.462], [8.817, 8.454, 22.93], [10.64, 7.152, 20.32], [3.323, 10.053, 19.017], [2.824, 7.814, 17.591], [8.965, 2.398, 16.041], [3.655, 2.314, 18.868], [10.567, 11.114, 24.035], [9.825, 0.738, 17.106], [7.836, 3.842, 18.078], [4.98, 5.454, 16.493], [3.568, 7.338, 22.648], [7.069, 11.117, 24.034], [10.569, 9.866, 22.448], [8.916, 8.053, 20.826], [6.979, 3.776, 20.157], [7.007, 9.648, 19.157], [1.816, 3.205, 22.939], [8.819, 3.206, 22.937], [3.566, 11.114, 24.034], [8.822, 4.572, 24.414], [10.603, 6.252, 16.299], [1.109, 10.464, 16.68], [3.566, 5.866, 24.039], [7.07, 2.088, 22.644], [0.683, 2.105, 18.246], [5.318, 7.014, 24.465], [8.82, 9.82, 24.405], [1.751, 6.139, 17.583], [3.566, 9.866, 22.447], [3.608, 1.463, 16.399], [2.615, 6.246, 15.56], [5.348, 4.216, 18.623], [9.983, 3.961, 12.542], [0.772, 5.576, 13.987], [8.156, 7.014, 18.566], [2.584, 8.834, 15.402], [7.001, 6.539, 13.868], [6.707, 5.776, 20.013], [4.788, 11.174, 20.627], [8.942, 9.452, 16.592], [4.199, 7.206, 11.936], [8.153, 2.8, 13.49], [4.061, 1.8, 13.916], [9.323, 11.027, 19.05], [5.503, 7.535, 18.421], [6.386, 9.126, 16.678]]}, "run_times": ["melt and quench of 2 cells with the learned potential PET-MAD, 64 runs (160 atoms): 3,573 to 6,079 s each on 4 vCPUs (AMD EPYC, Intel Xeon).", "r²SCAN relaxation, 128 runs (160 atoms): 104 to 586 s each on 16 vCPUs (AMD EPYC, Intel Xeon).", "HSE06 single point, 4 runs (160 atoms): 405 to 635 s each on 16 vCPUs (AMD EPYC)."]}